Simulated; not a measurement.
{"formula": "FeRh4CuAl2", "space_group": "P4/mmm", "property": "magnetocrystalline anisotropy and orbital moments", "method": {"name": "r²SCAN with spin–orbit coupling, in the projected form, by second variation, summed by tetrahedra", "program": "dft", "known_error": "On 20 ferromagnetic metals in our tests, given their measured structures and orders, it had the measured easy direction for 16 and the anisotropy constant within a factor of two for 10, but another order can reverse its sign. r²SCAN has no unique form for spins that can tilt. On 60 random magnets with small cells, in the DFT code but with smearing, older PAW data and coarser k-meshes, the spin–orbit part in its multicollinear form, which we trust less, differed from the projected form's by a median of 21%, and had the other sign for 6. In the projected form, second variation came within 10% of self-consistent runs for 56 of the 58 of those that had both."}, "notes": ["The anisotropy is for 0 K, and includes the dipolar energy. We haven't tested the orbital moments against measurements.", "The remaining notes are on the crystal's structure and ground state.", "r²SCAN puts the magnetic metals Cr, Fe and Co too low in energy beside many of their compounds, so one that has been made can seem unstable, most of all where that element is among its competing phases.", "r²SCAN can give a metal moments that are too large, or that the real one lacks, and can choose the wrong order."], "values": {"anisotropy_constant_MJ_per_m3": -0.59, "anisotropy_energy_meV_per_magnetic_atom": -0.39, "easy_plane_at_right_angles_to": "c", "direction_is_clear_of_the_k_point_error": true, "field_that_turns_it_out_of_the_plane_T": 2.8, "spin_magnetisation_T": 0.54, "orbital_moments_μB": {"spins along c": {"Fe": 0.059, "Rh": 0.021, "Cu": 0.0}, "spins along a": {"Fe": 0.048, "Rh": 0.025, "Cu": -0.002}}}, "structure": {"cell": {"a": 4.199, "c": 5.949}, "sites": [["Fe", "1a", 0, 0, 0], ["Rh", "4i", 0, 0.5, 0.2486], ["Cu", "1d", 0.5, 0.5, 0.5], ["Al", "1b", 0, 0, 0.5], ["Al", "1c", 0.5, 0.5, 0]], "relaxed_in": "r²SCAN", "starting_structure": "a calculated one from the Open Quantum Materials Database"}, "ground_state": {"method": "r²SCAN", "program": "dft", "energy_above_hull_meV_per_atom": 8, "magnetic_order": "ferromagnetic"}, "notes_on_the_results": {"notes": ["Spin–orbit coupling is added to the collinear state by second variation. In r²SCAN the spin moments within atomic spheres are Fe 3.44, Rh 0.40, Cu 0.04 μB. The magnetic atoms are taken to be those of Fe.", "The spins lie in the plane at right angles to c. Along c they cost 0.388 meV per magnetic atom more, so K = −0.59 MJ/m³, to within about 0.03 from the k-points and how they are summed.", "In meV per magnetic atom, the energy along a less that along c is made of −0.373 from spin–orbit coupling in second variation with smearing, +0.001 from removing the smearing and −0.016 from the dipolar fields between the atoms (without a sample's shape). Half the change in each element's spin–orbit energy is Fe +0.176, Rh −0.581, Cu +0.055, Al +0.004. That splits what two elements cause together equally between them, and would add up to the first part if second order were exact.", "Orbital moments are means over a site's atoms, projected on orthogonalised (Löwdin) atomic orbitals, in second variation, and positive where parallel to the atom's spin.", "As a magnet it has no easy axis, and so no magnetic hardness.", "The dipolar part is summed over the spin density of the run without spin–orbit coupling. It leaves out each atom's field on itself, taking an atom to be all the points that lie nearest to it.", "In its projected form, r²SCAN sees the spin density only along the direction that is being tested, so a tilt of the spins away from that direction has no exchange field.", "The finest k-mesh has 15,309 points. The directions' energies are summed on it by tetrahedra, which have no smearing but converge more slowly with the k-mesh. The density, the spin and orbital moments and the elements' shares have a Gaussian smearing of 0.1 eV. The PAW data and the cutoff, of 561 eV, are the defaults of the DFT code."]}, "run_times": {"this_property": ["r²SCAN single point (8 atoms, 567 k-points, spin-polarised): 28 s on 4 vCPUs (Intel Xeon).", "NumPy and SciPy, dipolar sum over the spin density: 4 s on 4 vCPUs (Intel Xeon).", "r²SCAN single point with force-theorem magnetic anisotropy, continued from the converged state, 2 runs (8 atoms, 567 k-points, spin-polarised): 4.1 min (4,536-point k-mesh for the non-self-consistent bands) and 8.5 min (15,309-point k-mesh for the non-self-consistent bands) on 4 vCPUs (Intel Xeon).", "Together these used 53 vCPU-minutes."]}}